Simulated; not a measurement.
{"formula": "Sr2AgAu6Ge", "space_group": "C2/m", "property": "relaxed structure and formation energy", "method": {"name": "r²SCAN", "program": "dft", "known_error": "On alloys and other crystals with few anions or none in our tests, it missed measured formation enthalpies by 0.05 eV per atom and volumes by 1.5% on average. Its competing phases and elements may have used any of our builds. Put on one zero, their energies agreed within 0.13 meV per atom in nine of ten, but about one magnetic run in fifty ended in another state."}, "notes": ["A learned potential took the relaxation's first steps, and DFT finished it. No distortion of lower symmetry was looked for, except any that an order of spins or orbitals brings, so the crystal may be unstable against one.", "The values with spin–orbit coupling rest on a further run, with no atom moved. All the others leave it out.", "The hull is built from a list of measured and predicted phases of these elements, in the same method. Most of those were relaxed by a learned potential and then loosely by DFT, which in a few left the potential's cell as it was.", "In our tests the cohesive energies of 22 transition metals missed by 0.4 eV per atom on average, and a compound carries its elements' errors in proportion.", "The states at the Fermi level are averaged over about 0.1 eV.", "A label such as Au1 counts that element's sites, in the structure's order.", "The formation energy is relative to fcc Sr (ferromagnetic in r²SCAN, unlike the real metal; the moments lower that metal by about 8 meV per Sr atom), fcc Ag, fcc Au and diamond Ge.", "Our list of phases has no other structure of this formula, so none was compared."], "values": {"formation_energy_eV_per_atom": -0.43, "energy_above_hull_meV_per_atom": 104, "cohesive_energy_eV_per_atom": 3.52, "band_gap_eV": 0.0, "states_at_fermi_level_per_eV_per_atom": 0.32, "unenhanced_sommerfeld_coefficient_mJ_per_K2_per_mol_of_atoms": 0.75, "density_g_per_cm3": 10.79, "volume_Å3_per_atom": 23.66, "magnetic_order": "none", "formation_energy_with_spin_orbit_eV_per_atom": -0.43, "band_gap_with_spin_orbit_eV": 0.0, "states_at_fermi_level_with_spin_orbit_per_eV_per_atom": 0.33, "dimensions_of_bonding": 3, "is_polar": false, "nearest_neighbours_Å": {"Au–Ge": 2.58, "Ag–Au": 2.73, "Sr–Au": 3.25}, "neighbours": {"Sr": "9 Au at 3.25 to 3.69 Å and 2 Ag at 3.57 Å", "Ag": "6 Au (4 at 2.73 and 2 at 2.78 Å) and 4 Sr at 3.57 Å", "Au1": "1 Ge at 2.65 Å, 1 Ag at 2.78 Å, 6 Au (2 at 2.86, 2 at 2.95 and 2 at 3.34 Å) and 3 Sr (2 at 3.26 and 1 at 3.57 Å)", "Au2": "1 Ge at 2.58 Å, 1 Ag at 2.73 Å, 4 Au at 2.76 to 2.95 Å and 3 Sr (1 at 3.25, 1 at 3.39 and 1 at 3.69 Å)", "Ge": "6 Au (4 at 2.58 and 2 at 2.65 Å)"}, "shortest_distances_of_other_pairs_Å": {"Sr–Ge": 3.75}, "lowest_mixture_of_other_formulas": [{"formula": "SrAu3Ge", "space_group": "P4/nmm", "share_of_atoms": 0.5, "formation_energy_eV_per_atom": -0.554, "structure_is_from": "the Materials Project"}, {"formula": "SrAu2", "space_group": "Imma", "share_of_atoms": 0.233, "formation_energy_eV_per_atom": -0.793, "structure_is_from": "the Materials Project"}, {"formula": "Ag3Au", "space_group": "Pm-3m", "share_of_atoms": 0.133, "formation_energy_eV_per_atom": -0.059, "structure_is_from": "the Materials Project"}, {"formula": "SrAu5", "space_group": "P6/mmm", "share_of_atoms": 0.133, "formation_energy_eV_per_atom": -0.482, "structure_is_from": "the Materials Project"}], "energy_above_that_mixture_meV_per_atom": 104}, "structure": {"cell": {"a": 12.615, "b": 5.543, "c": 9.059, "beta": 131.66}, "sites": [["Sr", "4i", 0.2624, 0, 0.8029], ["Ag", "2a", 0, 0, 0], ["Au", "4i", 0.2481, 0, 0.3958], ["Au", "8j", 0.0023, 0.2487, 0.742], ["Ge", "2d", 0, 0.5, 0.5]], "relaxed_in": "r²SCAN", "before_relaxation": {"source": "a calculated one from the Alexandria database", "space_group": "C2/m", "cell": {"a": 12.667, "b": 5.639, "c": 9.133, "beta": 131.41}, "sites": [["Sr", "4i", 0.2641, 0, 0.8006], ["Ag", "2a", 0, 0, 0], ["Au", "4i", 0.2481, 0, 0.3984], ["Au", "8j", 0.005, 0.2486, 0.7442], ["Ge", "2d", 0, 0.5, 0.5]]}}, "notes_on_the_results": {"notes": ["No lower state came from starting with parallel spins."]}, "run_times": {"relaxation_and_ground_state": ["The learned potential PET-MAD, first guess at the structure, which DFT may not use (10 atoms): 8 s on 4 vCPUs (AMD EPYC).", "r²SCAN single point, 2 runs (10 atoms): 27 s (45 k-points, spin-polarised) and 32 s (160 k-points, light settings) on 4 vCPUs (Intel Xeon).", "r²SCAN single point, 3 runs (10 atoms): from 7 s to 17 s (both of those: 160 k-points, spin-polarised, light settings) on 16 vCPUs, summing to 39 s.", "r²SCAN relaxation, 2 runs (10 atoms): 16 s (384 k-points, 3 steps) and 31 s (180 k-points, 5 steps) on 16 vCPUs.", "r²SCAN single point with band energies (10 atoms, 200 k-points, bands at 276 k-points): 34 s on 16 vCPUs (Intel Xeon).", "r²SCAN single point with density of states (10 atoms, 108 k-points, 864-point k-mesh for the density of states): 15 s on 16 vCPUs (Intel Xeon).", "r²SCAN+SOC single point with density of states (10 atoms, 108 k-points, 864-point k-mesh for the density of states): 1.9 min on 16 vCPUs (Intel Xeon).", "Together these used 72 vCPU-minutes."]}}